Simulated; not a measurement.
{"material": "amorphous As₁₇Ge₁₀Se₇₃", "family": "infrared chalcogenide glasses", "design": {"base": "Se", "second": "Ge", "second_percent": 10, "third": "As", "third_percent": 17, "fourth": null, "fourth_percent": 0}, "nominal_atomic_percent": {"As": 17.0, "Ge": 10.0, "Se": 73.0}, "method": "One cell of this glass, which learned potentials quenched from the melt and DFT then relaxed. One cell's values scatter about the glass's. The melts were cooled under a load, which was chosen to bring six trial glasses near their measured densities. So fast a quench leaves more disorder than a real glass has, and the composition may really crystallise or unmix. VASP then calculated the cells in r²SCAN+rVV10 at one k-point, without spin. A cell counts as relaxed if no force is over 0.15 eV/Å. A learned potential proposes how the ions follow a strain or a field, and directions in which it slides are pinned. That can leave one cell's modulus a fifth too high. The moduli are Voigt's averages, an upper bound. Neighbours are counted within 0.4 Å of the sum of their covalent radii but not across four-membered rings, and their means are over the atoms. The mean bond length averages each kind of bond's median. The formation energy is from the elements' crystals and molecules, whose runs had their own cutoff and k-meshes, with no correction. The electrons' responses are plain r²SCAN's. The spectrum is of independent electrons on a finer mesh, with the empty bands raised by HSE06's shift. Tauc's line is fitted where α is 100,000 to 400,000 per cm. The index is at 1550 nm, from that spectrum alone. The index leaves out the defects' absorption, below the Tauc gap or under 0.25 eV in r²SCAN. A nearly gapless cell's index can be a fifth from the others'.", "check_against_measurements": {"summary": "Against measurements on chalcogenide films and glasses, this method's mean error, and its root-mean-square error in a change, were: density 3% low and 4% (32 cases, and 1 with no value); Young's modulus 14% low and 20% (32 cases); index 7% high and 11% (18 cases); dielectric constant κ 4% high and 24% (8 cases, and 2 with no value); Tauc gap 22% low and 29% (27 cases). Over amorphous materials of all sorts, they were 1% high and 2% for 50 bond lengths, and 1% high and 13% for 53 coordination numbers. Between like materials the Tauc gap did no better than predicting no change. There were too few cases to judge dielectric constant κ. No formation energy or thermal conductivity was compared.", "properties": {"density": {"bar": "met", "least_change_taken_as_resolved": "10%"}, "Young's modulus": {"bar": "missed, with an error in a change of 20%, against a bar of 13% and 44% for predicting no change", "least_change_taken_as_resolved": "22%"}, "refractive index": {"bar": "missed, with an error in a change of 11%, against a bar of 3.5% and 22% for predicting no change", "least_change_taken_as_resolved": "13%"}, "mean bond length": {"bar": "missed, with an error in a change of 2.7% among films, against a bar of 2% and 22% for predicting no change", "least_change_taken_as_resolved": "4%"}, "mean coordination number": {"bar": "missed, with an error in a change of 13% (15% among films), against a bar of 10% and 69% for predicting no change", "least_change_taken_as_resolved": "17%"}}, "failed": {"Tauc gap, between like materials": "an error in a change of 29%, against a bar of 9% and 24% for predicting no change"}}, "atoms_in_the_cell": {"As": 18, "Ge": 10, "Se": 75}, "density_g_per_cm3": 4.3, "youngs_modulus_gpa": 15.258, "mean_coordination": 2.369, "mean_bond_length_angstrom": 2.399, "formation_energy_ev_per_atom": -0.061, "static_dielectric_constant": 9.252, "refractive_index": 2.649, "tauc_gap_ev": 1.642, "bulk_modulus_gpa": 13.265, "shear_modulus_gpa": 5.831, "electronic_dielectric_constant": 6.951, "hse06_gap_between_levels_at_gamma_ev": 1.71, "failures": [], "structure_from_the_learned_potential": {"cubic_cell_side_angstrom": 14.609, "positions_angstrom": {"As": [[1.587, 10.253, 13.856], [5.397, 6.181, 4.635], [14.575, 11.405, 2.083], [7.159, 12.359, 1.33], [8.141, 10.269, 8.692], [6.166, 5.165, 0.896], [6.448, 13.869, 5.506], [8.578, 0.633, 0.087], [7.765, 7.82, 13.705], [0.174, 8.403, 9.119], [7.807, 5.221, 9.803], [9.669, 12.719, 6.27], [5.123, 12.548, 8.92], [2.359, 7.122, 5.76], [3.176, 0.97, 8.615], [0.084, 5.513, 12.802], [13.562, 5.216, 8.274], [2.63, 4.301, 1.741]], "Ge": [[12.163, 13.537, 10.304], [11.482, 8.658, 7.732], [8.97, 7.159, 2.551], [12.122, 14.508, 13.512], [11.163, 6.004, 10.514], [5.313, 3.472, 10.749], [11.042, 1.133, 7.721], [2.344, 10.904, 10.121], [7.81, 8.305, 5.926], [3.111, 14.431, 4.94]], "Se": [[13.963, 1.056, 12.47], [13.837, 0.839, 1.998], [7.907, 12.121, 4.747], [11.511, 13.158, 4.736], [13.946, 10.15, 0.134], [12.642, 4.153, 10.253], [6.768, 0.841, 3.66], [14.435, 14.155, 10.717], [4.26, 8.33, 4.885], [3.37, 12.09, 1.689], [14.222, 5.509, 3.841], [1.396, 7.098, 3.531], [11.44, 10.1, 9.63], [7.425, 8.7, 3.585], [1.666, 12.681, 8.666], [10.635, 0.719, 10.009], [5.687, 5.803, 10.801], [7.298, 2.851, 9.611], [3.509, 6.359, 13.379], [11.491, 12.537, 12.322], [12.977, 10.04, 3.243], [3.667, 5.105, 5.934], [5.902, 14.404, 1.761], [4.585, 12.575, 4.797], [8.191, 4.918, 2.225], [10.636, 2.094, 3.505], [0.977, 6.16, 9.181], [14.486, 3.664, 14.355], [10.315, 6.725, 8.385], [12.306, 2.637, 2.004], [12.595, 6.394, 13.532], [1.588, 2.755, 3.304], [14.411, 1.592, 8.479], [2.142, 12.579, 14.32], [1.663, 11.493, 6.595], [7.501, 12.519, 9.295], [2.094, 10.29, 2.6], [2.456, 9.034, 8.652], [10.911, 3.449, 7.108], [5.203, 2.576, 12.981], [6.314, 9.591, 7.275], [10.451, 1.571, 13.461], [10.992, 7.118, 3.833], [1.382, 6.958, 14.263], [5.108, 0.17, 9.803], [7.107, 3.603, 13.856], [4.532, 8.454, 13.023], [7.783, 14.159, 12.719], [10.04, 9.323, 5.925], [1.01, 13.335, 5.319], [7.248, 6.045, 6.282], [12.818, 11.271, 5.24], [12.507, 13.723, 1.108], [4.48, 11.353, 10.953], [12.585, 6.124, 2.319], [0.207, 3.508, 7.12], [12.274, 7.789, 11.654], [0.582, 10.673, 11.699], [12.067, 3.169, 5.126], [6.233, 12.681, 13.706], [9.366, 13.196, 1.158], [13.12, 0.192, 7.022], [2.171, 3.115, 14.272], [5.904, 8.933, 0.258], [12.347, 12.025, 8.493], [3.248, 3.182, 9.589], [9.594, 8.328, 0.566], [9.197, 0.466, 6.384], [4.007, 1.523, 6.362], [2.733, 0.742, 2.769], [13.701, 8.447, 6.881], [9.288, 5.27, 11.755], [4.884, 3.553, 2.172], [8.577, 9.531, 12.245], [7.231, 8.85, 10.401]]}}, "structure_relaxed_by_dft": {"cubic_cell_side_angstrom": 14.563, "positions_angstrom": {"As": [[1.641, 10.393, 13.753], [5.423, 6.113, 4.505], [0.086, 11.436, 2.104], [7.05, 12.375, 1.327], [8.07, 9.909, 8.717], [6.156, 5.035, 0.826], [6.348, 13.921, 5.497], [8.646, 0.612, 0.193], [7.639, 7.811, 13.752], [0.2, 8.373, 9.047], [7.725, 5.327, 9.861], [9.635, 12.662, 6.316], [5.288, 12.374, 8.855], [2.448, 7.178, 5.756], [3.249, 0.815, 8.63], [0.063, 5.682, 12.883], [13.473, 5.169, 8.209], [2.656, 4.345, 1.795]], "Ge": [[12.247, 13.448, 10.322], [11.416, 8.656, 7.704], [8.981, 7.135, 2.475], [12.136, 14.308, 13.543], [11.117, 6.067, 10.486], [5.307, 3.358, 10.762], [11.014, 1.087, 7.762], [2.344, 10.907, 10.022], [7.814, 8.195, 5.849], [2.943, 14.328, 4.834]], "Se": [[13.952, 0.988, 12.559], [13.717, 0.901, 1.992], [7.767, 12.067, 4.923], [11.35, 13.119, 4.649], [13.964, 10.229, 0.123], [12.609, 4.203, 10.264], [6.857, 0.906, 3.686], [14.502, 14.063, 10.818], [4.338, 8.293, 4.696], [3.385, 12.261, 1.582], [14.216, 5.549, 3.85], [1.424, 7.149, 3.552], [11.38, 10.101, 9.599], [7.42, 8.653, 3.516], [1.713, 12.607, 8.434], [10.698, 0.663, 10.067], [5.613, 5.702, 10.958], [7.315, 2.916, 9.601], [3.42, 6.423, 13.537], [11.542, 12.361, 12.303], [13.026, 10.029, 3.214], [3.687, 5.106, 5.875], [5.937, 14.528, 1.739], [4.546, 12.586, 4.703], [8.251, 4.879, 2.083], [10.501, 2.162, 3.525], [0.975, 6.121, 8.997], [14.436, 3.787, 14.379], [10.228, 6.727, 8.352], [12.126, 2.68, 1.978], [12.449, 6.467, 13.514], [1.533, 2.799, 3.286], [14.404, 1.521, 8.431], [2.086, 12.753, 14.165], [1.65, 11.294, 6.436], [7.629, 12.219, 9.339], [2.267, 10.312, 2.4], [2.498, 8.995, 8.607], [10.862, 3.412, 7.179], [5.178, 2.364, 12.946], [6.25, 9.353, 7.244], [10.523, 1.464, 13.444], [10.995, 7.192, 3.754], [1.313, 7.132, 14.381], [5.459, 0.174, 9.345], [7.087, 3.389, 13.821], [4.503, 8.48, 13.091], [7.832, 14.157, 12.74], [9.973, 9.325, 5.889], [0.911, 13.086, 5.124], [7.336, 5.918, 6.132], [12.699, 11.261, 5.186], [12.443, 13.634, 1.241], [4.41, 11.479, 10.962], [12.654, 6.211, 2.28], [0.313, 3.455, 7.177], [12.211, 7.874, 11.622], [0.575, 10.568, 11.575], [11.97, 3.16, 5.157], [6.099, 12.862, 13.673], [9.313, 13.025, 1.196], [13.074, 0.161, 6.971], [2.156, 3.233, 14.228], [5.823, 8.94, 0.411], [12.472, 11.954, 8.484], [3.288, 3.068, 9.542], [9.569, 8.34, 0.51], [9.113, 0.445, 6.488], [3.588, 1.537, 6.288], [2.502, 0.705, 2.67], [13.606, 8.4, 6.836], [9.278, 5.313, 11.768], [4.88, 3.471, 2.177], [8.294, 9.527, 12.214], [6.942, 8.691, 10.439]]}}, "run_times": ["melt and quench on a learned NEP in LAMMPS, and an anneal on PET-MAD-S 1.6, 6 runs (97 to 103 atoms): 718 to 913 s each on 4 vCPUs (AMD EPYC, Intel Xeon).", "r²SCAN+rVV10 relaxation in VASP, 6 runs (97 to 103 atoms): 572 to 2,299 s each on 16 vCPUs (AMD EPYC, Intel Xeon).", "r²SCAN response to a field in VASP, 4 runs (97 to 103 atoms): 2,281 to 2,802 s each on 16 vCPUs (AMD EPYC).", "r²SCAN+rVV10 force constants in VASP, 4 runs (97 to 103 atoms): 397 to 726 s each on 16 vCPUs (AMD EPYC, Intel Xeon).", "r²SCAN+rVV10 elastic constants in VASP, 6 runs (97 to 103 atoms): 616 to 2,345 s each on 16 vCPUs (AMD EPYC, Intel Xeon).", "HSE06 levels in VASP, 4 runs (97 to 103 atoms): 140 to 243 s each on 16 vCPUs (AMD EPYC, Intel Xeon).", "r²SCAN optical spectrum in VASP, 4 runs (97 to 103 atoms): 388 to 1,101 s each on 16 vCPUs (AMD EPYC, Intel Xeon)."]}